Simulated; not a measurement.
{"formula": "LaRu4P12", "space_group": "Im-3", "property": "surface energy and work function", "of": {"face": "(2 1 1)", "terminations": ["P, with P at 0.23 Å and LaRu2 at 0.46 Å beneath it as cut", "P, with P at 0.46 Å, P at 0.70 Å and Ru2P2 at 0.94 Å beneath it as cut"]}, "method": {"name": "r²SCAN on a slab", "program": "dft", "known_error": "In our r²SCAN tests, work functions were 0.2 eV too low on average and up to 0.7 (37 faces of 16 crystals), and five elements' mean surface energies within 21% of measurement; compounds' are untested."}, "notes": ["The surface stress is rough: in our test on one face of a metal, it went from 0.8 to 1.9 N/m with the mesh and the thickness.", "The cut breaks 10.0 Ru–P (2.36 Å), 7.5 La–P (3.12 Å), 5.0 La–Ru (3.50 Å) and 5.0 P–P (2.29 to 2.33 Å) bonds per nm², for the two new faces together.", "The slab's two sides differ, so its energy and stress are their means, and any pair of numbers is in the order of the terminations.", "The slab is bare and stoichiometric. A learned potential (PET-OMat) chose its cut and starting positions, from which r²SCAN relaxed it, with its middle held. A reconstruction may have been missed, and no other thickness was tried."], "structure": {"cell": {"a": 8.085}, "sites": [["La", "2a", 0, 0, 0], ["Ru", "8c", 0.25, 0.25, 0.25], ["P", "24g", 0, 0.1439, 0.3583]], "relaxed_in": "r²SCAN", "starting_structure": "a calculated one from the Materials Project", "slab": {"atoms": 68, "thickness_A": 13.2, "surface_cell": {"a": 7.0, "b": 11.43, "gamma": 90.0}}}, "values": {"mean_surface_energy_J_per_m2": 1.75, "work_function_eV": [4.18, 4.81], "mean_tensile_surface_stress_averaged_over_directions_N_per_m": 0.5, "outer_atoms_move_out_from_slab_middle_A": [{"P": -0.15}, {"P": -0.31}]}, "ground_state": {"method": "r²SCAN", "program": "dft", "energy_above_hull_meV_per_atom": 0, "magnetic_order": "none"}, "notes_on_the_results": {"notes": ["Relaxing forms new P–P bonds of 2.23 Å in place of severed ones.", "Another cut of this face gives 1.73 J/m², as the mean of its two sides."]}, "run_times": {"this_property": ["The learned potential PET-OMat, first guess at the structure, which DFT may not use (17 atoms): 10 s on 4 vCPUs (AMD EPYC).", "The learned potential PET-OMat, screening and relaxations of candidate slabs, 4 runs: from 60 s (at most 112 atoms, 1 face) to 3.7 min (at most 200 atoms, 1 face) on 16 vCPUs (AMD EPYC), summing to 9.7 min.", "r²SCAN relaxation in a fixed cell, 5 runs (cell with vacuum): from 44 s (34 atoms, 36 k-points, 6 steps) to 5.7 min (68 atoms, 24 k-points, 14 steps) on 16 vCPUs (AMD EPYC), summing to 14 min.", "r²SCAN single point, 9 runs: from 39 s (17 atoms, 800 k-points) to 2.2 min (68 atoms, 40 k-points, cell with vacuum) on 16 vCPUs (AMD EPYC), summing to 12 min.", "Together these used 9.5 vCPU-hours.", "These runs were for 5 cuts of its faces together."]}}